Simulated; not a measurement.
{"title": "an adsorbed WO taking Cl from the terrace, and leaving as WOCl, on W(110) with 4 Cl on the cell's terrace", "sort": "a metal adatom's uptake of a ligand, and its desorption", "process": "chemical etching, by neutral molecules or atoms in a vacuum, with no ions, light or solvent", "equation": "*WO + *Cl → WOCl(g)", "notation": "A star marks an atom or group that is bound to the metal, and (g) one molecule in the gas. The adatom is written with every ligand that touches it, whether or not that also touches the terrace.", "surface": "W(110), with one W adatom as *WO, and 4 further Cl on the terrace in each cell (3.5 per nm²). A learned potential relaxed 240 arrangements, and DFT 3 of the lowest that have just those ligands on the adatom, a further Cl near it and a whole terrace. The lowest that kept those ligands and the terrace in DFT began the search for paths. But the energies count from a form that r²SCAN+rVV10 puts about 0.19 eV lower. It came from a later check, which compared the minima that DFT had already met with any new ones that a learned potential proposed and DFT relaxed, with the further Cl at any distance. Another may be lower still.", "series": [{"series": "A metal's adatom takes a ligand from the terrace and desorbs (the element that it takes: Cl; the atoms of that element that it already has: 0; its other ligands, which are O atoms: 1; the atoms of that element on the cell's terrace: 4)", "what_changes": "the metal and its face", "here": "W on W(110)"}, {"series": "A metal's adatom takes a ligand from the terrace and desorbs (the metal and its face: W on W(110); the atoms of that element that it already has: 0; its other ligands, which are O atoms: 1; the atoms of that element on the cell's terrace: 4)", "what_changes": "the element that it takes", "here": "Cl"}, {"series": "A metal's adatom takes a ligand from the terrace and desorbs (the metal and its face: W on W(110); the element that it takes: Cl; its other ligands, which are O atoms: 1; the atoms of that element on the cell's terrace: 4)", "what_changes": "the atoms of that element that it already has", "here": 0}, {"series": "A metal's adatom takes a ligand from the terrace and desorbs (the metal and its face: W on W(110); the element that it takes: Cl; the atoms of that element that it already has: 0; the atoms of that element on the cell's terrace: 4)", "what_changes": "its other ligands, which are O atoms", "here": 1}, {"series": "A metal's adatom takes a ligand from the terrace and desorbs (the metal and its face: W on W(110); the element that it takes: Cl; the atoms of that element that it already has: 0; its other ligands, which are O atoms: 1)", "what_changes": "the atoms of that element on the cell's terrace", "here": 4}], "method": {"slab": "The slab was cut from the bulk crystal, with 4 atomic layers. The lowest 2 are held at the bulk's places. For this record DFT relaxed all but the 32 held atoms of the slab's 70 (W₆₅OCl₄), in a periodic cell of 10.95 by 10.95 Å at 109° (1.13 nm²) that is 22.5 Å high.", "dft": "Plane-wave PAW DFT, with a cutoff of 540 eV (around which the plane waves fade out), a 3×3 mesh of k-points centred on Γ, Gaussian smearing of 0.2 eV and a dipole correction. Each gas is one molecule in a box, at the same cutoff. Structures were converged on r²SCAN+rVV10's own forces, to 0.03 eV/Å unless a doubt says otherwise, by our optimiser, in which a learned potential only chooses the next point. Each energy is then a single point with a search for lower electronic states, magnetic ones included. The values in rev-vdW-DF2 and RPBE are such single points on r²SCAN+rVV10's structures, and not those methods' own minima or saddles. RPBE has no dispersion term, so can put a state that dispersion binds, as it does a large adsorbed molecule, far too high.", "search": "Paths were searched with the potential PET-MAD (PET-MAD-S 1.6, learned from r²SCAN without spin), with D3(BJ) added. From 4 choices of reacting atoms it relaxed 438 poses with the bonds half made, tried to climb from 66 of them to saddles, and drove the bonds from 40 other starts, and found 40 paths, repeats included. The choices were of these sorts: with Cl pulled along the terrace; with Cl pulled off the terrace. 4 of the lowest paths were then tried in DFT. Each saddle has a negative curvature in DFT, and was followed down on both sides. A lower path, or another reaction altogether, may exist. Beside those counts, a second search from 80 new starts, with another learned potential, offered DFT one further path. A further search with the first potential set a terrace's Cl down all around the group, and pulled it in from 5 places where it came to rest. That gave no path, or none that looked clearly better, for DFT to follow. The path from those searches leaves out a move of over 1 Å on the terrace. So a learned potential tried 152 hops, turns and uptakes, in search of a whole route, with any minima that the terrace's symmetry or an exchange of like atoms relates taken as one. DFT sized 1 route, by a few steps of relaxation at new minima, and across the proposed modes of new saddles. The record gives the best that DFT then followed, with each saddle converged and followed down on both sides. Not every saddle's vibrations were calculated, and at those without, only a few directions were tested for a second negative curvature.", "zero_point_terms": "They are harmonic, from the vibrations of 9 atoms at and around the reacting bonds, with all the others held.", "warnings": "The optimiser's points go through the program's interface for dynamics, which can warn of a trajectory's energy whenever the search jumps to an unrelated structure. A real change of electronic state at a given structure shows against its single point, and is then listed as a doubt."}, "known_errors": ["This sort of step hasn't been checked against measurements. In a related check of 14 measured bonds of H, O, Cl and I atoms to metals, r²SCAN+rVV10 overbound by a mean 12% (28% in the four with a halogen), where RPBE erred by 5%.", "In 25 such steps whose site and path were searched again, from other seeds and harder, the barrier moved by a mean 0.09 eV (16%). It fell by 0.1 to 0.2 eV in four, and rose by 0.1 to 0.5 eV in six. ", "Energies are electronic ones, extrapolated to no smearing, with no zero-point, thermal or entropy terms and no spin–orbit coupling. They hold for this slab and coverage, and the slab's size wasn't varied for this case.", "The adatom stands for one that a step edge, an ion or earlier etching has supplied, and the cost of making it isn't included. Real metals often etch through a thicker reacted layer, or as dimers and trimers, which weren't calculated."], "doubts": ["The leaving molecule has an open shell, for which semilocal DFT without spin–orbit coupling is less sure. That bears only on the energies to the gas."], "reacting_bonds": {"mechanism_searched": "The adatom binds one more Cl, which may also stay bound to the terrace. The path ends at the adsorbed WOCl, if that has a minimum, and the desorption is then given only as an energy.", "bonds_to_form": ["W65–Cl67"], "bonds_free_to_break_or_stay": ["W51–Cl67", "W52–Cl67", "W63–Cl67"]}, "outcome": "Two saddles were found on the path. The step's largest rise is from the path's end to the products apart. The barrier's saddle is that of the approach across the terrace, with the new bond's atoms still 4.1 Å apart. The new bond forms over another saddle than the barrier's, which r²SCAN+rVV10 puts at +0.13 eV from the surface before the step. At the path's end the new ligand is on 1 terrace atom.", "values": [{"quantity": "barrier", "definition": "The energy of saddle 1 less that of the surface before the step. It's the path's largest rise from a minimum to a later saddle.", "eV": {"r²SCAN+rVV10": 0.16, "rev-vdW-DF2": 0.11, "RPBE": 0.05}, "agreement": "The slab's 2 methods with dispersion span 0.05 eV, or 31% of r²SCAN+rVV10's value.", "zero_point_term_to_add_eV": {"r²SCAN+rVV10": -0.01}}, {"quantity": "reverse barrier", "definition": "The energy of saddle 1 less that of the path's end. It's the largest such rise on the way back from the path's end, from a minimum that has the new bond, and before any clearly lower one that lacks it.", "eV": {"r²SCAN+rVV10": 0.82, "rev-vdW-DF2": 0.72, "RPBE": 0.86}, "agreement": "The slab's 2 methods with dispersion span 0.10 eV, or 12% of r²SCAN+rVV10's value.", "zero_point_term_to_add_eV": {"r²SCAN+rVV10": -0.01}}, {"quantity": "largest rise", "definition": "Each method's own largest rise from one state to a later one, between the reactants and the products, among the states that it calculated. In r²SCAN+rVV10 it's from the path's end to the products apart.", "eV": {"r²SCAN+rVV10": 6.74, "rev-vdW-DF2": 6.64, "RPBE": 5.23}, "agreement": "The slab's 2 methods with dispersion span 0.10 eV, or 1% of r²SCAN+rVV10's value.", "zero_point_term_to_add_eV": {"r²SCAN+rVV10": -0.05}}, {"quantity": "reaction energy", "definition": "The energy of the products apart less that of the surface before the step. It's negative where the step releases energy. The surface after is the lowest of 3 relaxed forms.", "eV": {"r²SCAN+rVV10": 6.08, "rev-vdW-DF2": 6.02, "RPBE": 4.42}, "agreement": "The slab's 2 methods with dispersion agree on the sign, and span 0.06 eV, or 1% of r²SCAN+rVV10's value. RPBE, without dispersion, has the same sign as r²SCAN+rVV10.", "zero_point_term_to_add_eV": {"r²SCAN+rVV10": -0.06}}, {"quantity": "reaction energy before anything leaves", "definition": "The energy of the path's end less that of the surface before the step. The path's end may not be the adsorbed product's lowest form.", "eV": {"r²SCAN+rVV10": -0.66, "rev-vdW-DF2": -0.62, "RPBE": -0.81}, "agreement": "The slab's 2 methods with dispersion agree on the sign, and span 0.04 eV, or 6% of r²SCAN+rVV10's value. RPBE, without dispersion, has the same sign as r²SCAN+rVV10.", "zero_point_term_to_add_eV": {"r²SCAN+rVV10": 0.0}}, {"quantity": "desorption energy of what leaves", "definition": "The energy of the products apart less that of the path's end. It includes the surface's relaxation afterwards, and no barrier to it was searched for. The path's end may not be the adsorbed product's lowest form.", "eV": {"r²SCAN+rVV10": 6.74, "rev-vdW-DF2": 6.64, "RPBE": 5.23}, "agreement": "The slab's 2 methods with dispersion agree on the sign, and span 0.10 eV, or 1% of r²SCAN+rVV10's value. RPBE, without dispersion, has the same sign as r²SCAN+rVV10.", "zero_point_term_to_add_eV": {"r²SCAN+rVV10": -0.05}}], "rate_constants": {"about": "log₁₀ of rates in s⁻¹ over one saddle at one site, by harmonic transition-state theory. Each takes its method's energies, and r²SCAN+rVV10's quantum vibrations of the atoms that the zero-point terms cover, with those under 50 cm⁻¹ raised to that. The spread is that of the methods with dispersion. It isn't the whole error, since tunnelling, other paths, anharmonic motion and the other atoms' entropy are left out. None is given where a barrier is too low for the theory, or from a molecule that the method binds by under 3kT. They haven't been checked against measurements, and aren't rates of growth or etching.", "tables": [{"of": "From the surface before the step over saddle 1. The products lie above this saddle, so the whole step can be far slower.", "rates": [{"celsius": 25, "log10_per_second": {"r²SCAN+rVV10": 10.0, "rev-vdW-DF2": 10.9, "RPBE": 11.8}, "spread_in_decades": 0.9}, {"celsius": 250, "log10_per_second": {"r²SCAN+rVV10": 11.1, "rev-vdW-DF2": 11.6, "RPBE": null}, "spread_in_decades": 0.5}, {"celsius": 600, "log10_per_second": {"r²SCAN+rVV10": 11.7, "rev-vdW-DF2": 12.0, "RPBE": null}, "spread_in_decades": 0.3}]}, {"of": "Backwards from the path's end over saddle 1.", "rates": [{"celsius": 25, "log10_per_second": {"r²SCAN+rVV10": -1.2, "rev-vdW-DF2": 0.4, "RPBE": -2.0}, "spread_in_decades": 1.6}, {"celsius": 250, "log10_per_second": {"r²SCAN+rVV10": 4.7, "rev-vdW-DF2": 5.6, "RPBE": 4.3}, "spread_in_decades": 0.9}, {"celsius": 600, "log10_per_second": {"r²SCAN+rVV10": 7.9, "rev-vdW-DF2": 8.4, "RPBE": 7.6}, "spread_in_decades": 0.5}]}]}, "notes": ["In the surface after the step the other adsorbed Cl atoms are in the lowest arrangement that was relaxed for this record, so the energies to the gas include their rearranging.", "A separate search found no form of the adsorbed product that lies more than 0.05 eV below the path's end in r²SCAN+rVV10."], "states": {"about": "All of these are r²SCAN+rVV10's, unless a key names another method. An atom's number is its place in the cell, and a bonded neighbour is any atom within about 1.3 times the sum of the covalent radii, which at a saddle can be a mere contact. Energies count from the surface before the step, with any arriving gas far away. An imaginary wavenumber is from DFT's curvature along a direction that the optimiser's model gave, so its size is a lower limit. Atoms' moments are Hirshfeld's. Where a molecule has no bound empty level, its LUMO is a state of its box. A d band's centre is taken from 10 eV below the Fermi level to 5 eV above. The dipole is the whole cell's, and is positive where its positive end is on top.", "in_order": [{"state": "the surface before the step", "is": "a minimum", "energy_eV": 0.0, "lengths_Å": {"W65–Cl67": 4.89, "W51–Cl67": 2.54, "W52–Cl67": 3.94, "W63–Cl67": 2.49}, "bonded_neighbours_Å": {"W51": "Cl67 2.54, 10 W at 2.68 to 3.18", "W52": "11 W at 2.69 to 3.19", "W63": "Cl67 2.49, 10 W at 2.62 to 3.19", "W65": "O66 1.82, W64 2.53, W49 2.53, W61 2.78, W52 2.96", "Cl67": "W63 2.49, W51 2.54, W62 2.61"}, "bader_charges_e": {"W51": 0.16, "W52": 0.0, "W63": 0.15, "W65": 0.44, "Cl67": -0.63}, "work_function_eV": 4.24, "d_band_centres_from_the_fermi_level_eV": {"W51": -0.44, "W52": -0.33, "W63": -0.34, "W65": -0.4}, "dipole_e_Å": 0.52}, {"state": "the path's start", "is": "a minimum", "energy_eV": 0.0, "lengths_Å": {"W65–Cl67": 4.89, "W51–Cl67": 2.54, "W52–Cl67": 3.94, "W63–Cl67": 2.49}}, {"state": "saddle 1", "is": "a saddle", "energy_eV": 0.16, "lengths_Å": {"W65–Cl67": 4.14, "W51–Cl67": 2.48, "W52–Cl67": 3.38, "W63–Cl67": 2.53}, "angles_deg": {"W51–Cl67–W65": 98, "W52–Cl67–W65": 45, "W63–Cl67–W65": 77}, "imaginary_wavenumber_per_cm": 45, "bonded_neighbours_Å": {"W51": "Cl67 2.48, 10 W at 2.68 to 3.21", "W52": "11 W at 2.69 to 3.20", "W63": "Cl67 2.53, 10 W at 2.63 to 3.20", "W65": "O66 1.82, W64 2.53, W49 2.53, W61 2.78, W52 2.96", "Cl67": "W51 2.48, W63 2.53"}, "bader_charges_e": {"W51": 0.23, "W52": 0.04, "W63": 0.17, "W65": 0.47, "Cl67": -0.63}, "work_function_eV": 4.33, "dipole_e_Å": 0.46, "other_bonds_since_the_reactants": "W62–Cl67 parted"}, {"state": "intermediate 1", "is": "a minimum", "energy_eV": 0.05, "lengths_Å": {"W65–Cl67": 3.49, "W51–Cl67": 2.47, "W52–Cl67": 2.67, "W63–Cl67": 2.64}, "other_bonds_since_the_reactants": "W62–Cl67 parted"}, {"state": "saddle 2", "is": "a saddle", "energy_eV": 0.13, "lengths_Å": {"W65–Cl67": 3.28, "W51–Cl67": 2.57, "W52–Cl67": 2.55, "W63–Cl67": 3.22}, "angles_deg": {"W51–Cl67–W65": 118, "W52–Cl67–W65": 58, "W63–Cl67–W65": 83}, "imaginary_wavenumber_per_cm": 48, "bonded_neighbours_Å": {"W51": "Cl67 2.57, 10 W at 2.69 to 3.20", "W52": "Cl67 2.55, 11 W at 2.69 to 3.19", "W63": "10 W at 2.65 to 3.19", "W65": "O66 1.82, W64 2.52, W49 2.55, W61 2.80, W52 2.91", "Cl67": "W52 2.55, W51 2.57"}, "bader_charges_e": {"W51": 0.19, "W52": 0.21, "W63": 0.01, "W65": 0.52, "Cl67": -0.65}, "work_function_eV": 4.35, "dipole_e_Å": 0.45, "other_bonds_since_the_reactants": "W62–Cl67 parted"}, {"state": "the path's end", "is": "a minimum", "energy_eV": -0.66, "lengths_Å": {"W65–Cl67": 2.38, "W51–Cl67": 3.92, "W52–Cl67": 2.63, "W63–Cl67": 4.22}, "bonded_neighbours_Å": {"W51": "10 W at 2.65 to 3.15", "W52": "Cl67 2.63, 11 W at 2.70 to 3.22", "W63": "10 W at 2.67 to 3.17", "W65": "O66 1.85, Cl67 2.38, W64 2.55, W49 2.55, W61 2.77, W52 2.93", "Cl67": "W65 2.38, W52 2.63"}, "bader_charges_e": {"W51": 0.01, "W52": 0.25, "W63": -0.03, "W65": 0.76, "Cl67": -0.63}, "work_function_eV": 4.51, "dipole_e_Å": 0.36, "other_bonds_since_the_reactants": "W62–Cl67 parted"}, {"state": "the surface after the step", "is": "a minimum", "bonded_neighbours_Å": {"W51": "10 W at 2.65 to 3.15", "W52": "10 W at 2.65 to 3.16", "W63": "10 W at 2.67 to 3.15"}, "bader_charges_e": {"W51": -0.01, "W52": -0.01, "W63": -0.05}, "work_function_eV": 4.6, "dipole_e_Å": 0.3}, {"state": "the leaving gas", "is": "a molecule of WOCl", "lengths_Å": {"W65–Cl67": 2.29}, "bonded_neighbours_Å": {"W65": "O66 1.69, Cl67 2.29", "Cl67": "W65 2.29"}, "bader_charges_e": {"W65": 1.48, "Cl67": -0.6}, "moments_muB": {"molecule": 3.0, "W65": 2.97}, "homo_lumo_gap_eV": {"r²SCAN+rVV10": 2.56}}]}, "structures": {"about": "Positions in Å of the reacting groups and the atoms that hold them, with the vacuum along +z. The minima and saddles are r²SCAN+rVV10's. The slab is periodic in its plane, so two bonded atoms may be printed a cell apart.", "the path's start": "W49 3.67 5.18 12.64; W51 5.46 0.06 12.66; W52 4.55 2.62 12.68; W61 0.96 5.14 12.80; W62 0.08 7.71 12.73; W63 2.69 0.03 12.66; W64 1.83 2.56 12.64; W65 2.69 3.91 14.59; O66 1.21 4.96 14.82; Cl67 4.03 -0.79 14.58", "saddle 1": "W49 3.67 5.18 12.63; W51 5.46 0.04 12.70; W52 4.55 2.64 12.68; W61 0.95 5.13 12.79; W62 0.04 7.69 12.64; W63 2.72 0.03 12.67; W64 1.83 2.57 12.63; W65 2.68 3.92 14.59; O66 1.20 4.95 14.81; Cl67 4.11 0.03 14.78", "saddle 2": "W49 3.67 5.15 12.65; W51 5.45 0.06 12.70; W52 4.54 2.61 12.71; W61 0.96 5.13 12.81; W62 0.04 7.71 12.66; W63 2.71 0.00 12.61; W64 1.80 2.55 12.61; W65 2.68 3.82 14.59; O66 1.23 4.90 14.83; Cl67 4.67 1.23 14.86", "the path's end": "W49 3.67 5.18 12.62; W51 5.43 0.04 12.62; W52 4.56 2.58 12.79; W61 0.95 5.14 12.82; W62 0.04 7.74 12.68; W63 2.74 0.00 12.62; W64 1.82 2.56 12.62; W65 2.68 3.91 14.60; O66 1.18 4.97 14.81; Cl67 4.51 2.62 15.42"}, "run_times": ["search for an adatom's site with the learned potential PET-MAD and D3(BJ), 2 runs (70 atoms): 492 to 537 s each on 16 vCPUs (AMD EPYC).", "r²SCAN+rVV10 relaxation, with the learned potential PET-MAD choosing the steps, 12 runs (67 to 70 atoms): 105 to 320 s each on 16 vCPUs (AMD EPYC, AMD EPYC 9755, Intel Xeon).", "r²SCAN+rVV10 single point, with a search for lower electronic states, 21 runs (67 to 70 atoms): 470 to 1,441 s each on 16 vCPUs (AMD EPYC, AMD EPYC 9755, Intel Xeon, Intel Xeon 6975P-C).", "r²SCAN+rVV10 relaxations of a molecule in the DFT code, from several shapes and spins (3 atoms): 707 s on 8 vCPUs (AMD EPYC).", "starts for a second search with the learned potential PET-MAD and D3(BJ), 2 runs (70 atoms): 228 to 240 s each on 8 vCPUs (Intel Xeon).", "searches for saddles and their ends with a learned potential, and not DFT, 7 runs (70 atoms): 6 to 180 s each on one shared H100.", "single points on a second search's paths with the learned potential PET-MAD and D3(BJ), 2 runs (70 atoms): 22 to 23 s each on 4 vCPUs (Intel Xeon).", "search for the step's paths with the learned potential PET-MAD and D3(BJ), 2 runs (70 atoms): 1,173 to 2,437 s each on 16 vCPUs (AMD EPYC).", "r²SCAN+rVV10 search for saddles and their ends in the DFT code, with the learned potential PET-MAD choosing the steps, 2 runs (70 atoms): 2,414 to 3,139 s each on 16 vCPUs (AMD EPYC, Intel Xeon 6975P-C).", "relaxations with the learned potential PET-MAD and D3(BJ) (67 atoms): 184 s on 8 vCPUs (Intel Xeon).", "r²SCAN+rVV10 relaxation of a molecule in the DFT code, with the learned potential PET-MAD choosing the steps, 2 runs (3 atoms): 76 to 180 s each on 8 vCPUs (AMD EPYC, Intel Xeon).", "r²SCAN+rVV10 single point of a molecule in the DFT code, with a search for lower electronic states, 2 runs (3 atoms): 45 to 50 s each on 8 vCPUs (AMD EPYC, Intel Xeon).", "rev-vdW-DF2 single point of a molecule in the DFT code, with a search for lower electronic states (3 atoms): 45 s on 8 vCPUs (AMD EPYC).", "RPBE single point of a molecule in the DFT code, with a search for lower electronic states (3 atoms): 24 s on 8 vCPUs (AMD EPYC).", "rev-vdW-DF2 single point, with a search for lower electronic states, 2 runs (70 atoms): 236 to 560 s each on 16 vCPUs (AMD EPYC, AMD EPYC 9755).", "RPBE single point, with a search for lower electronic states, 2 runs (70 atoms): 284 to 609 s each on 16 vCPUs (AMD EPYC, AMD EPYC 9755).", "rev-vdW-DF2 single points on 4 structures in the DFT code, with a search for lower electronic states (70 atoms): 1,061 s on 16 vCPUs (AMD EPYC).", "RPBE single points on 4 structures in the DFT code, with a search for lower electronic states (70 atoms): 1,337 s on 16 vCPUs (AMD EPYC).", "r²SCAN+rVV10 force constants by finite differences in the DFT code, 7 runs (67 to 70 atoms): 1,172 to 3,003 s each on 16 vCPUs (AMD EPYC, AMD EPYC 9755).", "r²SCAN+rVV10 force constants by finite differences in the DFT code (3 atoms): 150 s on 8 vCPUs (Intel Xeon).", "search for paths from an adatom's other sides with the learned potential PET-MAD and D3(BJ) (70 atoms): 513 s on 16 vCPUs (AMD EPYC).", "relaxations with a learned potential, and not DFT (70 atoms): 1 s on one shared H100.", "r²SCAN+rVV10 rough relaxation of a proposed saddle across its mode in the DFT code, with the learned potential PET-MAD choosing the steps, 2 runs (70 atoms): 166 to 194 s each on 16 vCPUs (AMD EPYC 9755).", "r²SCAN+rVV10 rough relaxation of a proposed minimum in the DFT code, with the learned potential PET-MAD choosing the steps (70 atoms): 151 s on 16 vCPUs (AMD EPYC 9755).", "rev-vdW-DF2 single points on 3 structures in the DFT code, with a search for lower electronic states (70 atoms): 1,900 s on 16 vCPUs (AMD EPYC 9755).", "RPBE single points on 3 structures in the DFT code, with a search for lower electronic states (70 atoms): 1,634 s on 16 vCPUs (AMD EPYC 9755)."]}